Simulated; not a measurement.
{"formula": "Hf2TeS6", "space_group": "C2/m", "property": "dielectric response", "method": {"name": "r²SCAN perturbation theory for the field, and r²SCAN+rVV10 finite displacements for the vibrations, at 0 K", "program": "dft", "known_error": "In our tests against measurements, in r²SCAN, electronic permittivities over 5, in transition metals' compounds, were typically 16% too high (12 crystals), and static ones over 40 were from 6 to 130% too high, the largest worst (8, mostly measured at room temperature)."}, "notes": ["In our tests on crystals that have gaps under 1.5 eV and no Pb or Bi, the electronic permittivity was up to 40% off.", "The indices and the reflectance, at normal incidence, hold well below the gap and above the vibrations, and the polarisability is by Clausius and Mossotti's relation. A single permittivity is a mean over directions, and the single index and the reflectance follow from the mean electronic permittivity. The principal indices are listed lowest first, and the birefringence is their spread.", "Tensors have x along a and y in the plane of a and b, and a Born tensor is that of the atom at its site's listed position, with a row for each direction of the field. An element's sites are numbered in the structure's order.", "The listed frequencies are harmonic, at Γ and transverse, with each degenerate set given once. Stability away from Γ wasn't calculated.", "The values leave out spin–orbit coupling.", "The remaining notes are on the crystal's structure and ground state.", "The gap in r²SCAN+rVV10 is typically 20 to 30% too narrow, by our tests."], "structure": {"cell": {"a": 16.123, "b": 3.676, "c": 7.354, "beta": 102.36}, "sites": [["Hf", "4i", 0.3307, 0, 0.6625], ["Te", "2a", 0, 0, 0], ["S", "4i", 0.1673, 0, 0.0951], ["S", "4i", 0.1698, 0, 0.5785], ["S", "4i", 0.4932, 0, 0.7389]], "relaxed_in": "r²SCAN+rVV10", "starting_structure": "a calculated one from the Alexandria database"}, "values": {"static_permittivity": 60.8, "electronic_permittivity": 8.94, "ionic_permittivity": 51.8, "refractive_index": 2.99, "principal_refractive_indices": [2.174, 3.284, 3.361], "birefringence": 1.187, "reflectance_below_the_gap": 0.249, "electronic_polarisability_Å3_per_formula_unit": 36.9, "static_permittivity_tensor": [[27.0, 0, 24.5], [0, 123, 0], [24.5, 0, 32.7]], "electronic_permittivity_tensor": [[7.55, 0, 3.25], [0, 10.8, 0], [3.25, 0, 8.48]], "born_charges_e": [{"site": "Hf", "mean": 5.12, "tensor": [[3.92, 0, 3.01], [0, 6.45, 0], [2.88, 0, 4.98]]}, {"site": "Te", "mean": 5.85, "tensor": [[4.28, 0, 2.65], [0, 8.67, 0], [2.77, 0, 4.6]]}, {"site": "S1", "mean": -2.58, "tensor": [[-2.05, 0, -1.8], [0, -3.22, 0], [-1.19, 0, -2.48]]}, {"site": "S2", "mean": -2.77, "tensor": [[-2.21, 0, -1.55], [0, -3.43, 0], [-1.45, 0, -2.65]]}, {"site": "S3", "mean": -2.7, "tensor": [[-1.8, 0, -0.99], [0, -4.14, 0], [-1.62, 0, -2.15]]}], "infrared_active_frequencies_cm-1": [39, 55, 115, 123, 134, 178, 204, 245, 290, 293, 311, 328], "permittivity_that_each_adds": [22.8, 0.17, 12.1, 1.26, 12.0, 2.4, 0.95, 0.01, 0.02, 0.02, 0.11, 0.0], "other_optical_frequencies_cm-1": [53, 70, 128, 189, 243, 243, 256, 261, 268, 275, 302, 326], "highest_polar_longitudinal_frequency_cm-1": 329}, "ground_state": {"method": "r²SCAN+rVV10", "program": "dft", "energy_above_hull_meV_per_atom": 71, "magnetic_order": "none"}, "notes_on_the_results": {"notes": ["Light that passes straight through the layers has indices of 3.284 and 3.360, which differ by 0.076.", "For a field straight across the layers the static permittivity is 5.20. Of the 51.8 that the ions add to the mean permittivity, 22.8 comes from the vibration at 39 cm⁻¹ (kinetic energy 80% Te and 17% Hf), 12.1 from that at 115 cm⁻¹ (81% S and 19% Hf) and 12.0 from that at 134 cm⁻¹ (70% S and 29% Hf). The polar vibrations' mean frequency, weighted by what each adds and taken over inverse squares, is 55 cm⁻¹.", "The lowest optical vibration's kinetic energy is 80% Te and 17% Hf, and the highest one's 95% S.", "The structure's symmetry forbids piezoelectricity."]}, "run_times": {"this_property": ["r²SCAN+rVV10 finite-difference Γ-point phonons with their ground state (9 atoms, 80 k-points): 71 s on 16 vCPUs (Intel Xeon).", "r²SCAN DFPT permittivity and Born charges with their ground state (9 atoms, 80 k-points, further k-points of its own for the field's response): 30 s on 16 vCPUs (AMD EPYC).", "Together these used 27 vCPU-minutes."]}}